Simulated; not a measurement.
{"formula": "Ca4RhSn8", "space_group": "Pmm2", "property": "relaxed structure and formation energy", "method": {"name": "r²SCAN", "program": "dft", "known_error": "On alloys and other crystals with few anions or none in our tests, it missed measured formation enthalpies by 0.05 eV per atom and volumes by 1.5% on average. Its competing phases and elements may have used any of our builds. Put on one zero, their energies agreed within 0.13 meV per atom in nine of ten, but about one magnetic run in fifty ended in another state."}, "notes": ["A learned potential took the relaxation's first steps, and DFT finished it. No distortion of lower symmetry was looked for, except any that an order of spins or orbitals brings, so the crystal may be unstable against one.", "The values with spin–orbit coupling rest on a further run, with no atom moved. All the others leave it out.", "The hull is built from a list of measured and predicted phases of these elements, in the same method. Most of those were relaxed by a learned potential and then loosely by DFT, which in a few left the potential's cell as it was.", "In our tests the cohesive energies of 22 transition metals missed by 0.4 eV per atom on average, and a compound carries its elements' errors in proportion.", "The states at the Fermi level are averaged over about 0.1 eV.", "A label such as Ca1 counts that element's sites, in the structure's order.", "The formation energy is relative to fcc Ca, fcc Rh and grey Sn.", "Our list of phases has no other structure of this formula, so none was compared.", "r²SCAN puts grey tin, the reference for Sn, about 0.1 eV per atom too far below white tin, the metal (against the real difference in Mehl et al., arXiv:2010.07168). So a metal's formation energy can be about 0.1 eV too high for each Sn atom, as our fit to measured intermetallics also finds, with a wide scatter. That changes its energy above the hull only where elemental Sn is a competing phase."], "values": {"formation_energy_eV_per_atom": -0.49, "energy_above_hull_meV_per_atom": 104, "cohesive_energy_eV_per_atom": 3.56, "band_gap_eV": 0.0, "states_at_fermi_level_per_eV_per_atom": 0.5, "unenhanced_sommerfeld_coefficient_mJ_per_K2_per_mol_of_atoms": 1.18, "density_g_per_cm3": 5.81, "volume_Å3_per_atom": 26.66, "magnetic_order": "none", "formation_energy_with_spin_orbit_eV_per_atom": -0.49, "band_gap_with_spin_orbit_eV": 0.0, "states_at_fermi_level_with_spin_orbit_per_eV_per_atom": 0.51, "dimensions_of_bonding": 3, "is_polar": true, "nearest_neighbours_Å": {"Rh–Sn": 2.55, "Sn–Sn": 2.92, "Ca–Sn": 3.21}, "neighbours": {"Ca1": "10 Sn at 3.21 to 3.44 Å, 1 Rh at 3.45 Å and 2 Ca at 3.66 Å", "Ca2": "10 Sn at 3.31 to 3.52 Å", "Ca3": "10 Sn at 3.27 to 3.50 Å and 2 Ca at 3.66 Å", "Ca4": "10 Sn at 3.41 to 3.70 Å and 4 Rh at 3.61 Å", "Rh": "5 Sn (2 at 2.55, 1 at 2.58 and 2 at 2.63 Å) and 5 Ca (1 at 3.45 and 4 at 3.61 Å)", "Sn1": "4 Sn at 3.26 Å and 4 Ca (2 at 3.37 and 2 at 3.43 Å)", "Sn2": "1 Rh at 2.58 Å, 2 Sn at 2.92 Å and 6 Ca (2 at 3.40 and 4 at 3.41 Å)", "Sn3": "4 Sn (2 at 3.19 and 2 at 3.50 Å) and 6 Ca (4 at 3.27 and 2 at 3.44 Å)", "Sn4": "2 Rh at 2.63 Å (126° apart), 4 Ca (2 at 3.25 and 2 at 3.57 Å) and 6 Sn (4 at 3.25 and 2 at 3.39 Å)", "Sn5": "2 Sn at 2.92 Å (101° apart) and 6 Ca (4 at 3.31 and 2 at 3.70 Å)", "Sn6": "2 Rh at 2.55 Å (125° apart), 4 Ca (2 at 3.21 and 2 at 3.60 Å) and 6 Sn (4 at 3.25 and 2 at 3.46 Å)", "Sn7": "6 Sn (2 at 3.19, 2 at 3.39 and 2 at 3.46 Å) and 6 Ca (4 at 3.26 and 2 at 3.50 Å)", "Sn8": "6 Sn (4 at 3.26 and 2 at 3.50 Å) and 4 Ca (2 at 3.29 and 2 at 3.52 Å)"}, "lowest_mixture_of_other_formulas": [{"formula": "CaSn2", "space_group": "R-3m", "share_of_atoms": 0.692, "formation_energy_eV_per_atom": -0.548, "structure_is_by_analogy": true}, {"formula": "CaRhSn2", "space_group": "Cmcm", "share_of_atoms": 0.308, "formation_energy_eV_per_atom": -0.697, "structure_is_from": "the Materials Project"}], "energy_above_that_mixture_meV_per_atom": 104}, "structure": {"cell": {"a": 4.524, "b": 4.676, "c": 16.388}, "sites": [["Ca", "1a", 0, 0, 0], ["Ca", "1b", 0, 0.5, 0.4814], ["Ca", "1c", 0.5, 0, 0.1755], ["Ca", "1d", 0.5, 0.5, 0.6938], ["Rh", "1a", 0, 0, 0.7893], ["Sn", "1a", 0, 0, 0.333], ["Sn", "1a", 0, 0, 0.6319], ["Sn", "1b", 0, 0.5, 0.1537], ["Sn", "1b", 0, 0.5, 0.8621], ["Sn", "1c", 0.5, 0, 0.5188], ["Sn", "1c", 0.5, 0, 0.8611], ["Sn", "1d", 0.5, 0.5, 0.0166], ["Sn", "1d", 0.5, 0.5, 0.3167]], "relaxed_in": "r²SCAN", "before_relaxation": {"source": "a calculated one from the Alexandria database", "space_group": "Pmm2", "cell": {"a": 4.571, "b": 4.712, "c": 16.253}, "sites": [["Ca", "1a", 0, 0, 0], ["Ca", "1b", 0, 0.5, 0.4791], ["Ca", "1c", 0.5, 0, 0.1751], ["Ca", "1d", 0.5, 0.5, 0.6915], ["Rh", "1a", 0, 0, 0.7852], ["Sn", "1a", 0, 0, 0.3281], ["Sn", "1a", 0, 0, 0.6255], ["Sn", "1b", 0, 0.5, 0.1577], ["Sn", "1b", 0, 0.5, 0.8609], ["Sn", "1c", 0.5, 0, 0.5072], ["Sn", "1c", 0.5, 0, 0.8605], ["Sn", "1d", 0.5, 0.5, 0.0172], ["Sn", "1d", 0.5, 0.5, 0.3217]]}}, "notes_on_the_results": {"notes": ["No moments survive from a start with parallel spins."]}, "run_times": {"relaxation_and_ground_state": ["The learned potential PET-MAD, first guess at the structure, which DFT may not use (13 atoms): 28 s on 4 vCPUs (AMD EPYC).", "r²SCAN single point, 2 runs (13 atoms): 23 s (112 k-points, light settings) and 37 s (32 k-points, spin-polarised) on 4 vCPUs (AMD EPYC).", "r²SCAN single point, 2 runs (13 atoms): 8 s (112 k-points, spin-polarised, light settings) and 18 s (256 k-points) on 16 vCPUs (AMD EPYC).", "r²SCAN relaxation (13 atoms, 112 k-points, 7 steps): 21 s on 16 vCPUs (AMD EPYC).", "r²SCAN single point with band energies (13 atoms, 140 k-points, bands at 150 k-points): 14 s on 16 vCPUs (AMD EPYC).", "r²SCAN single point with density of states (13 atoms, 72 k-points, 576-point k-mesh for the density of states): 12 s on 16 vCPUs (AMD EPYC).", "r²SCAN+SOC single point with density of states (13 atoms, 72 k-points, 576-point k-mesh for the density of states): 78 s on 16 vCPUs (AMD EPYC).", "Together these used 46 vCPU-minutes."]}}